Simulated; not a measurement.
{"formula": "LuHBr", "space_group": "R-3m", "property": "band gap", "method": {"name": "HSE06, without phonons or spin–orbit coupling", "program": "dft", "known_error": "In our tests HSE06 closed several narrow gaps, of up to 0.3 eV, and an optical one of 0.75 eV. A zero can also be false where the real crystal has a lower symmetry."}, "notes": ["The calculation keeps the crystal's symmetry, so it could miss a gap that needs orbitals or charges to order, or atoms to pair."], "structure": {"cell": {"a": 3.684, "c": 28.407}, "sites": [["Lu", "6c", 0, 0, 0.1214], ["H", "6c", 0, 0, 0.1958], ["Br", "6c", 0, 0, 0.3899]], "relaxed_in": "r²SCAN+rVV10", "starting_structure": "a calculated one, made by putting other elements into a structure from the Materials Project or the Crystallography Open Database and relaxing it with the learned potential PET-OMat"}, "values": {"band_gap_eV": 0.0}, "ground_state": {"method": "r²SCAN+rVV10", "program": "dft", "energy_above_hull_meV_per_atom": 0, "band_gap_eV": 0.0, "magnetic_order": "none"}, "notes_on_the_results": {"notes": ["The valence and conduction bands overlap, by at least 0.48 eV."]}, "run_times": {"this_property": ["HSE06 single point with band energies (6 atoms, 169 k-points, bands at 8 k-points): 37 s on 16 vCPUs (Intel Xeon)."]}}